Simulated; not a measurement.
{"formula": "BaLa2Ti3O10", "space_group": "Cmcm", "property": "band gap under pressure", "method": {"name": "r²SCAN, from cells of slightly less and more volume with the shape and atoms relaxed, at 0 K", "program": "dft", "known_error": "In our tests of r²SCAN on nine mostly stiff crystals without moments, the gap's dE/d ln V was on average 1.0 eV from the measured one and its dE/dP 7 meV per GPa, though a soft crystal's error per GPa can be many times that."}, "notes": ["The remaining notes are on the crystal's structure and ground state.", "The gap in r²SCAN is typically 20 to 30% too narrow, by our tests."], "caution": "Some of these results are doubtful; see the notes after them.", "values": {"gap_slope_with_pressure_meV_per_GPa": -3.3, "gap_slope_with_log_volume_eV": 0.43, "least_direct_gap_slope_with_log_volume_eV": 0.67, "hydrostatic_bulk_modulus_GPa": 132}, "structure": {"cell": {"a": 3.914, "b": 28.37, "c": 7.679}, "sites": [["Ba", "4c", 0, 0.2589, 0.25], ["La", "4c", 0, 0.4266, 0.25], ["La", "4c", 0, 0.579, 0.25], ["Ti", "4a", 0, 0, 0], ["Ti", "8f", 0, 0.1473, 0.5039], ["O", "4b", 0, 0.5, 0], ["O", "4c", 0, 0.1456, 0.25], ["O", "4c", 0, 0.875, 0.25], ["O", "4c", 0, 0.9865, 0.25], ["O", "8f", 0, 0.0669, 0.0424], ["O", "8f", 0, 0.2081, 0.5433], ["O", "8f", 0, 0.367, 0.0064]], "relaxed_in": "r²SCAN", "starting_structure": "a calculated one from the Materials Project"}, "ground_state": {"method": "r²SCAN", "program": "dft", "energy_above_hull_meV_per_atom": 0, "band_gap_eV": 2.53, "magnetic_order": "none"}, "notes_on_the_results": {"notes": ["With 2% less and more volume (steps of 0.02 in ln V), and the shape and atoms relaxed, the pressure changes by +2.77 and −2.49 GPa, which is a bulk modulus of 132 GPa. Each 1% of volume changes a by 0.18%, b by 0.66% and c by 0.17%.", "The r²SCAN gap changes by −12 meV when squeezed and by +5 meV when stretched, so dE/d ln V is 0.43 eV and dE/dP is −3.3 meV per GPa. The two sides differ, so that slope is rough.", "The least direct gap changes by −15 meV when squeezed and by +12 meV when stretched, so its dE/d ln V is 0.67 eV and its dE/dP is −5.1 meV per GPa.", "A slope of under 1 eV in the volume is within the method's error, so even its sign is unsure.", "The remaining notes are on the crystal's structure and ground state.", "The crystal's relaxation began in space group Cmc2_1 with 32 atoms in the primitive cell, and ended within 0.03 Å of the higher symmetry of space group Cmcm."]}, "run_times": {"this_property": ["r²SCAN relaxation in a fixed cell, 6 runs (32 atoms, 120 k-points): from 32 s (1 step) to 2.0 min (7 steps) on 16 vCPUs (AMD EPYC), summing to 7.6 min.", "r²SCAN single point with band energies, 3 runs (32 atoms, 36 k-points, bands at 31 k-points): 21 to 24 s each on 16 vCPUs (AMD EPYC), summing to 67 s.", "Together these used 2.3 vCPU-hours."]}}